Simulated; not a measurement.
{"formula": "C14H18Cl2N2Pt", "space_group": "P2_1/c", "property": "refractive index and optical absorption", "method": {"name": "r²SCAN+rVV10 by independent particles, moved to HSE06's gap, without excitons, local fields, phonons or spin–orbit coupling", "program": "dft", "known_error": "In our tests on three crystals of molecules or rare-gas atoms the refractive index was 6 to 9% too high, partly because their relaxed cells are denser than the measured ones."}, "notes": ["If p, d or f levels of Pt form a band edge, spin–orbit coupling mixes them, which can brighten a weak or forbidden transition, though not one that parity forbids, and can shrink the spread between polarisations.", "If this gap lies between the filled and the empty d levels of Pt, excitations within that shell can absorb light far below it.", "The onsets rest on HSE06's gap, which is too narrow in such crystals, and leave out excitons, which lower a real edge and so take back much of that error, or reverse it. In our two tests, that gap lay 0.3 and 0.4 eV above the measured edge of absorption.", "Coordinates of k are in the reciprocal axes of the conventional cell.", "The remaining notes are on the crystal's structure and ground state.", "In a crystal of molecules, the gap in r²SCAN+rVV10 was typically 35 to 45% narrower than by G₀W₀ in our tests.", "With spin–orbit coupling a gap in r²SCAN+rVV10 is usually too narrow, so it needn't be nearer the real one than the gap without."], "caution": "Some of these results are doubtful; see the notes after them.", "values": {"refractive_index_at_long_wavelengths": 1.82, "electronic_permittivity": 3.3, "refractive_index_at_589_nm": 1.86, "refractive_index_at_589_nm_by_polarisation": {"at 3° from a": 1.67, "along b": 1.91, "nearly perpendicular to the ab plane": 1.99}, "birefringence_at_long_wavelengths": 0.273, "birefringence_at_589_nm": 0.315, "abbe_number": 24, "onset_of_direct_absorption_at_1_per_μm_eV": 4.2, "onset_above_band_gap_eV": 0.15, "onset_of_direct_absorption_at_10_per_μm_eV": 4.49, "direct_absorption_at_589_nm_per_μm": 0, "efficiency_of_an_ideal_solar_cell_0.5_μm_thick_by_direct_absorption_percent": 0.0}, "structure": {"cell": {"a": 7.711, "b": 7.135, "c": 14.576, "beta": 115.51}, "sites": [["N", "4e", 0.1247, 0.0739, 0.1482], ["H", "4e", 0.0662, 0.6842, 0.6923], ["H", "4e", 0.1941, 0.1606, 0.618], ["H", "4e", 0.2032, 0.6019, 0.8759], ["H", "4e", 0.2831, 0.1583, 0.9731], ["H", "4e", 0.2998, 0.5701, 0.3453], ["H", "4e", 0.3581, 0.5719, 0.2402], ["H", "4e", 0.3721, 0.1116, 0.5103], ["H", "4e", 0.4758, 0.5157, 0.6398], ["H", "4e", 0.4836, 0.7156, 0.5121], ["Pt", "2a", 0, 0, 0], ["C", "4e", 0.1286, 0.548, 0.7194], ["C", "4e", 0.2039, 0.2446, 0.1781], ["C", "4e", 0.2082, -0.0015, 0.3212], ["C", "4e", 0.2902, 0.1743, 0.3534], ["C", "4e", 0.289, 0.1996, 0.779], ["C", "4e", 0.3708, 0.2296, 0.4624], ["C", "4e", 0.3722, 0.0075, 0.8069], ["Cl", "4e", 0.1633, 0.719, 0.0408]], "relaxed_in": "r²SCAN+rVV10", "starting_structure": "a measured one from the Crystallography Open Database"}, "ground_state": {"method": "r²SCAN+rVV10", "program": "dft", "energy_above_hull_meV_per_atom": 152, "magnetic_order": "none"}, "notes_on_the_results": {"notes": ["Every transition is moved up by 1.06 eV, which makes the least direct gap 4.09 eV, as in HSE06. The band gap in HSE06 is 4.04 eV, and without phonons nothing is absorbed between the two.", "The transition across r²SCAN+rVV10's least direct gap, at a point near k = (0.36, 0.47, −0.5), is weak: its Kane energy 2|p|²/m is 0.03 eV, as a mean over polarisations. Several states lie at each end, and the Kane energy is summed over those at one end. The first transition at that point whose mean Kane energy is 1 eV or more lies 0.45 eV higher.", "Some polarisation reaches 1 per μm at 4.10 eV, and at 4.55 eV all of them do, a spread of 0.45 eV. The first polarisation lies at 45° from c and the last at 7° from a, 63° apart. In between, the strongest absorption falls back to 0.55 per μm, at 4.40 eV.", "Up to 11 eV, the mean ε₂, smoothed by 0.1 eV, has 5 peaks, of which the lowest in energy and the most prominent are 2.7 at 4.6 eV, 2.4 at 5.1 eV, 3.1 at 5.7 eV and 6.0 at 7.1 eV.", "Spin–orbit coupling, which is left out, narrows the least direct gap by 0.20 eV, and may move the onsets by as much."]}, "run_times": {"this_property": ["HSE06 single point with band energies (74 atoms, 18 k-points, bands at 8 k-points): 66 s on 32 vCPUs (Intel Xeon).", "r²SCAN+rVV10 single point with independent-particle optics (74 atoms, 24 k-points, 303 bands, k·p interpolation between the k-points): 33 s on 16 vCPUs (AMD EPYC).", "r²SCAN+rVV10 single point with independent-particle optics (74 atoms, 24 k-points, 1 k-point for the optics, 113 empty bands): 28 s on 16 vCPUs (AMD EPYC).", "Together these used 51 vCPU-minutes."]}}